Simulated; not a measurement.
{"step": "H in the O vacancy → the vacancy + H on a nearby anion, in a cell of charge +1", "site": "a vacancy of O", "place": "1.7 Å into the amorphous In₃GaZn₂O₈ from interface 2, amorphous In₃GaZn₂O₈ over amorphous Al₂O₃", "stack": "amorphous Al₂O₃ on amorphous In₃GaZn₂O₈", "series": ["the reactions of one O vacancy (at O109, a vacancy of O) in a stack of amorphous Al₂O₃ on amorphous In₃GaZn₂O₈, by the reagent", "the step H in the O vacancy → the vacancy + H on a nearby anion, in a cell of charge +1, at the O vacancy of amorphous In₃GaZn₂O₈ in a stack of amorphous Al₂O₃ on amorphous In₃GaZn₂O₈, by its depth at interface 2, amorphous In₃GaZn₂O₈ over amorphous Al₂O₃", "H in the O vacancy → the vacancy + H on a nearby anion, in a cell of charge +1, at the vacancy that O109 leaves in a stack of amorphous Al₂O₃ on amorphous InGa₃Zn₂O₈, and in stacks made from the same glass, by the channel's share of In among In and Ga"], "model": "The clean cell has 270 atoms and is 11.0 × 11.0 Å in the plane. It repeats 15 Å of amorphous In₃GaZn₂O₈ and 12 Å of amorphous Al₂O₃, with no vacuum. The periodic stack has 15 Å of amorphous In₃GaZn₂O₈ and 12 Å of amorphous Al₂O₃, with two abrupt interfaces and no hydrogen. Both glasses were melted and quenched together, with walls to keep their cations from mixing, on the learned potential NEP89, and then annealed on the learned potential PET-MAD, while a restraint kept the layers from polarising along the normal. This one was chosen from 8 that r²SCAN relaxed, by their energies, gaps, built-in fields and odd coordinations. It was quenched as InGaZnO₄, and In then replaced half of the Ga, evenly in depth and on the sites with more neighbours. r²SCAN aged it by keeping whichever of 882 local disturbances lowered it, and relaxed its atoms and its period at a fixed area. The glass rearranged on that replacement, with atoms moving by up to 2.1 Å, so a site may have other neighbours than in the InGaZnO₄ stack. It is one model of many possible local structures.", "method": "Plane-wave PAW DFT in our DFT code, with waves that fade out about a cutoff of 510 eV and end at 561, the one k-point (¼, ¼, ¼) and 0.01 eV of Gaussian smearing. A model of springs sketched routes for this step, with its possible partners and the sides from which they meet. A learned potential followed those, and proposed 4 routes. The meta-GGA r²SCAN took a single point at each one's top, and relaxed the ends of each, with all atoms free in a fixed lattice. It ran a climbing-image nudged elastic band of five inner images on 2 of them, and the one with about the lowest top is given, with a preference for the named bonds and for low ends. The screened hybrid HSE06 then relaxed that route's ends and band again. The values in the double range-separated hybrid HISS are single points on HSE06's structures. A charge's periodic images are removed by this study's own solution of Komsa and Pasquarello's model for layered dielectrics. A band edge is the bulk's in the same functional, lined up by the potential in its layer. Every functional's start, top and end were solved with a search for lower electronic states. This is one step at one site of one model, and another mechanism can be lower. The energies have no vibrations, tunnelling or temperature.", "known_errors": "Against 10 measured activation energies of H₂'s reaction with dangling bonds and of the H's loss, with zero-point terms, HSE06 was 0.35 eV off on average (16% of their size). That missed our marks, but beat predicting no change between like cases. The others' mean misses were: HISS 0.36 eV (17%), r²SCAN 0.39 eV (18%). At the Si and Ge of a channel, its barriers counted from H₂ in the gas were on average 0.33 eV too low (21%), and its energies to free an H atom 0.48 eV too high (18%). Some of the measured barriers count from H₂ dissolved in the oxide, which could move that first error by 0.1 eV (6%) either way. Those are all in Si, SiGe, SiC or SiO₂, and no other material's, passivant's or step's energy was checked. In 162 cases drawn at random, a wider search from another seed found a top over 0.1 eV lower in r²SCAN for 11, by up to 1.05 eV (65% of its barrier). In 124 cases, VASP's r²SCAN barrier on the same structures differed by 0.01 eV on average (0.9%).", "conventions": "The reaction energy is the end's less the start's. Each is this route's own local minimum, with the reactants or the products side by side, and their lowest form can lie well under it. Atoms keep their numbers in the clean stack, but for added ones and the site's own H, which follow those, and z runs across the layers. Each near atom is given in one periodic image, so a bond may cross the cell's edge. An IAO charge is an atom's charge in our DFT code's intrinsic atomic orbitals. This thin cell's gap is wider than the bulk's, so it can hold a carrier on atoms that it would leave in a thick layer.", "bonds_in_HSE06": {"broken": ["In35–O65", "Zn46–O136", "Zn49–H271", "Zn55–H271", "O89–Al143"], "formed": ["In35–Zn49", "Zn46–O77", "Zn46–O128", "Zn58–O256", "O65–H271"]}, "barrier_eV": {"HSE06": 1.65, "HISS": 1.94, "r²SCAN": 1.52}, "reverse_barrier_eV": {"HSE06": 1.75, "HISS": 1.91, "r²SCAN": 1.58}, "reaction_energy_eV": {"HSE06": -0.09, "HISS": 0.03, "r²SCAN": -0.07}, "agreement_of_the_functionals": {"spread_of_the_barrier": "0.42 eV, or 25% of HSE06's barrier", "all_give_the_reaction_energy_one_sign": false}, "paths": {"HSE06": {"distance_along_it_angstrom": [0.0, 0.99, 1.42, 2.14, 3.24, 4.22, 4.29], "uncorrected_energy_eV": [0.0, 0.39, 0.78, 1.65, 0.22, -0.12, -0.12], "lengths_angstrom": {"In35–Zn49": [3.4, 3.4, 3.41, 3.28, 2.93, 2.91, 2.91], "In35–O65": [2.34, 2.64, 2.74, 2.75, 3.02, 3.07, 3.06], "In35–H271": [2.36, 2.06, 1.99, 2.04, 2.44, 2.73, 2.75], "Zn46–O77": [2.86, 2.75, 2.76, 2.77, 2.49, 2.11, 2.11], "Zn46–O128": [3.31, 3.14, 3.11, 3.11, 2.68, 2.06, 2.06], "Zn46–O136": [2.1, 2.17, 2.18, 2.18, 2.49, 3.13, 3.13], "Zn49–H271": [1.76, 2.42, 2.83, 3.37, 4.02, 4.38, 4.37], "Zn55–H271": [1.69, 1.69, 1.65, 1.78, 2.39, 2.6, 2.57], "Zn58–O256": [2.85, 2.48, 2.42, 2.32, 2.1, 2.1, 2.1], "O65–H271": [2.94, 2.64, 2.3, 1.5, 0.97, 0.96, 0.96], "O89–Al143": [2.12, 2.15, 2.16, 2.17, 2.26, 2.55, 2.57]}}, "r²SCAN": {"distance_along_it_angstrom": [0.0, 0.7, 1.46, 2.12, 2.84, 3.52, 4.22], "uncorrected_energy_eV": [0.0, 0.16, 0.79, 1.51, 0.42, 0.11, -0.09], "lengths_angstrom": {"In35–Zn49": [3.39, 3.36, 3.37, 3.24, 2.98, 2.9, 2.89], "In35–O65": [2.35, 2.53, 2.74, 2.75, 2.9, 3.01, 3.04], "In35–H271": [2.34, 2.14, 1.98, 2.05, 2.32, 2.48, 2.73], "Zn46–O77": [2.81, 2.72, 2.71, 2.71, 2.68, 2.27, 2.1], "Zn46–O128": [3.24, 3.1, 3.04, 3.04, 2.95, 2.4, 2.06], "Zn46–O136": [2.13, 2.18, 2.21, 2.21, 2.25, 2.75, 3.12], "Zn49–H271": [1.76, 2.09, 2.86, 3.34, 3.77, 4.03, 4.34], "Zn55–H271": [1.68, 1.68, 1.64, 1.74, 2.18, 2.38, 2.57], "Zn58–O256": [2.73, 2.43, 2.31, 2.25, 2.12, 2.09, 2.09], "O65–H271": [2.94, 2.8, 2.25, 1.51, 0.98, 0.97, 0.97], "O89–Al143": [2.12, 2.14, 2.16, 2.17, 2.19, 2.29, 2.48]}}}, "hydrogen's_vibrations_in_r²SCAN": {"moving_atoms_with_all_others_held": ["H271"], "harmonic_modes_per_cm": {"start": [664, 1059, 1387], "top": ["1177i", 857, 1262], "end": [539, 777, 3611]}, "zero_point_energy_to_add_eV": {"barrier": {"H": -0.061, "D": -0.043}, "reverse_barrier": {"H": -0.174, "D": -0.123}, "reaction_energy": {"H": 0.113, "D": 0.08}}}, "rates": {"about": "Estimates as (kT/h) exp(−barrier/kT), with any zero-point term above, and with no entropy or tunnelling. They are for atoms that already lie as at that end, so the supply of a reactant isn't in them. A barrier under 0.15 eV has none, nor has a path with no top between its ends, or an end that is held or that lies over a dip. The isotope ratio is from the harmonic partition functions of the modes above. An error of 0.1 eV is a factor of 18 at 125 °C, and of 6 at 400 °C.", "forward at 125 °C": {"log10_per_second": {"HSE06": -7.2, "HISS": -10.9, "r²SCAN": -5.5}, "spread_in_decades": 5.4, "rate_over_that_with_D_for_every_moving_H": 1.8}, "forward at 400 °C": {"log10_per_second": {"HSE06": 1.3, "HISS": -0.9, "r²SCAN": 2.2}, "spread_in_decades": 3.1, "rate_over_that_with_D_for_every_moving_H": 1.6}, "reverse at 125 °C": {"log10_per_second": {"HSE06": -7.0, "HISS": -9.1, "r²SCAN": -4.9}, "spread_in_decades": 4.2, "rate_over_that_with_D_for_every_moving_H": 5.0}, "reverse at 400 °C": {"log10_per_second": {"HSE06": 1.3, "HISS": 0.1, "r²SCAN": 2.6}, "spread_in_decades": 2.5, "rate_over_that_with_D_for_every_moving_H": 2.7}}, "electrons_in_HSE06": {"gap of amorphous In₃GaZn₂O₈, eV": 2.26, "start": {"iao_charges": {"H271": -0.49, "Zn49": 1.5, "Zn55": 1.49, "In35": 1.1, "In32": 1.25, "O65": -0.98}}, "top": {"iao_charges": {"H271": -0.06, "Zn49": 1.47, "Zn55": 1.39, "In35": 0.87, "In32": 1.22, "O65": -0.96}, "localised orbitals over the valence edge of amorphous In₃GaZn₂O₈": [{"eV": 0.53, "spin": "both", "filling": 1.0, "largest_shares": {"O65": 0.22, "H271": 0.2, "Zn55": 0.1, "O126": 0.05}}, {"eV": 4.22, "spin": "both", "filling": 0.0, "largest_shares": {"In35": 0.07, "Zn49": 0.05, "H271": 0.04, "O126": 0.03}}]}, "end": {"iao_charges": {"H271": 0.36, "Zn49": 1.37, "Zn55": 1.37, "In35": 0.54, "In32": 1.18, "O65": -0.85}, "localised orbitals over the valence edge of amorphous In₃GaZn₂O₈": [{"eV": 0.43, "spin": "both", "filling": 1.0, "largest_shares": {"In35": 0.15, "Zn55": 0.14, "Zn49": 0.14, "O126": 0.1}}, {"eV": 4.73, "spin": "both", "filling": 0.0, "largest_shares": {"Zn55": 0.08, "Zn49": 0.07, "In35": 0.06, "H271": 0.04}}]}}, "ends_in_HSE06": {"start": [{"atom": "H271", "bonds_angstrom": {"Zn55": 1.693, "Zn49": 1.76}, "bond_angles_degrees": [114.7]}, {"atom": "Zn49", "bonds_angstrom": {"H271": 1.76, "O63": 2.06, "O94": 2.072, "O88": 2.076, "O80": 2.1}}, {"atom": "Zn55", "bonds_angstrom": {"H271": 1.693, "O120": 1.894, "O116": 1.965, "O136": 1.992}, "bond_angles_degrees": [95.2, 103.6, 103.7, 108.8, 113.5, 128.9]}, {"atom": "In35", "bonds_angstrom": {"O231": 2.06, "O256": 2.067, "O126": 2.113, "O91": 2.28, "O65": 2.338}}, {"atom": "In32", "bonds_angstrom": {"O256": 2.02, "O209": 2.097, "O135": 2.164, "O257": 2.17, "O80": 2.181}}, {"atom": "O65", "bonds_angstrom": {"Zn46": 1.955, "In19": 2.095, "In35": 2.338, "In22": 2.379}, "bond_angles_degrees": [86.7, 97.8, 98.6, 108.3, 113.4, 142.7]}], "end": [{"atom": "H271", "bonds_angstrom": {"O65": 0.961}}, {"atom": "Zn49", "bonds_angstrom": {"O88": 2.101, "O63": 2.115, "O94": 2.12, "O80": 2.126, "Zn55": 2.742, "In35": 2.911}}, {"atom": "Zn55", "bonds_angstrom": {"O120": 1.905, "O136": 1.984, "O116": 2.013, "Zn49": 2.742}, "bond_angles_degrees": [88.5, 90.9, 99.2, 99.2, 99.3, 161.4]}, {"atom": "In35", "bonds_angstrom": {"O231": 2.1, "O91": 2.187, "O126": 2.208, "O256": 2.27, "Zn49": 2.911}}, {"atom": "In32", "bonds_angstrom": {"O256": 2.092, "O209": 2.122, "O135": 2.134, "O80": 2.16, "O257": 2.169}}, {"atom": "O65", "bonds_angstrom": {"H271": 0.961, "Zn46": 2.007, "In19": 2.176, "In22": 2.38}, "bond_angles_degrees": [98.1, 99.7, 100.3, 108.1, 119.4, 127.4]}]}, "near_atoms_in_HSE06_angstrom": {"start": {"H271": [-1.52, -0.37, -0.26], "O65": [1.15, 0.57, 0.55], "Zn55": [-1.11, 1.0, -1.17], "In35": [-0.3, -0.85, 1.71], "O136": [0.52, 1.32, -2.27], "Zn46": [2.17, 0.72, -1.11], "O126": [-1.15, 0.98, 2.35], "O116": [-1.23, 2.59, -0.02], "In19": [0.77, 2.6, 0.87], "O231": [1.54, -1.5, 2.36], "O256": [-0.88, -2.69, 0.98], "Zn49": [-3.25, -0.57, 0.03], "In22": [2.68, 0.24, 2.34], "O114": [2.89, -1.0, -1.64], "In32": [-1.19, -3.17, -0.96], "O120": [-2.34, 1.36, -2.57], "Al181": [1.91, -2.28, -2.3], "Al185": [0.73, 0.35, -3.74], "O88": [-3.75, 1.33, 0.69], "O209": [-1.81, -2.34, -2.78], "O80": [-3.26, -2.51, -0.78], "O131": [2.57, 2.44, 2.04], "O96": [1.36, 3.76, -0.73], "O91": [-1.63, -1.74, 3.33], "Al143": [1.04, 3.2, -2.5], "Zn60": [-0.35, 1.13, 4.14], "O77": [4.25, 0.12, 0.75], "O94": [-4.28, -0.22, -1.74], "Zn42": [-2.23, -3.3, 2.27], "O128": [4.54, 2.85, -0.21], "Zn58": [-0.36, -5.43, 1.54], "O89": [1.92, 5.13, -2.54]}, "top, those over 0.1 Å from the start": {"H271": [0.0, 0.0, 0.0], "O65": [1.26, 0.69, 0.44], "Zn55": [-1.04, 0.88, -1.14], "In35": [-0.51, -1.0, 1.71], "Zn46": [2.33, 0.83, -1.17], "O231": [1.42, -1.48, 2.27], "O256": [-0.85, -3.06, 1.12], "O120": [-2.29, 1.28, -2.53], "O80": [-3.19, -2.43, -0.7], "O91": [-1.74, -1.78, 3.32], "Zn42": [-2.37, -3.36, 2.34], "Zn58": [-0.52, -5.32, 1.52]}, "end, those over 0.1 Å from the start": {"H271": [1.17, 0.11, -0.22], "O65": [1.56, 0.8, 0.32], "Zn55": [-1.12, 0.84, -1.11], "In35": [-0.63, -0.94, 1.56], "Zn46": [3.19, 1.16, -0.8], "O126": [-0.93, 1.13, 2.25], "In19": [0.67, 2.71, 0.86], "O231": [1.33, -1.4, 2.14], "O256": [-0.79, -3.18, 1.19], "Zn49": [-3.13, -0.59, 0.09], "O114": [3.0, -0.86, -1.6], "In32": [-1.13, -3.15, -0.87], "O120": [-2.33, 1.25, -2.53], "Al181": [1.98, -2.14, -2.22], "O131": [2.46, 2.46, 2.03], "O91": [-1.75, -1.71, 3.27], "Al143": [0.98, 3.02, -2.45], "Zn42": [-2.38, -3.35, 2.36], "O128": [4.42, 2.72, -0.27], "Zn58": [-0.52, -5.23, 1.54], "O89": [2.06, 5.35, -2.43]}}, "other_routes_in_r²SCAN": ["Its top lies 0.12 eV over the given one's."], "run_times": ["r²SCAN relaxation in our DFT code (270 atoms): 64 s on 16 vCPUs (AMD EPYC).", "r²SCAN single point with a search for lower states in our DFT code, 4 runs (270 atoms): 129 to 324 s each on 16 vCPUs (AMD EPYC, Intel Xeon).", "sketches of the reaction's routes from a model of springs: 9 s on 2 vCPUs (AMD EPYC).", "searches for saddles and their ends with a learned potential, and not DFT (270 atoms): 55 s on one shared H100.", "r²SCAN single point in our DFT code, 4 runs (270 atoms): 68 to 101 s each on 16 vCPUs (Intel Xeon).", "r²SCAN relaxation of a reaction's end in our DFT code, 8 runs (270 atoms): 121 to 254 s each on 16 vCPUs (AMD EPYC, Intel Xeon).", "r²SCAN elastic band in our DFT code, 2 runs (270 atoms): 1,201 to 1,234 s each on 16 vCPUs (Intel Xeon).", "HSE06 relaxation in our DFT code (270 atoms): 32 s on one H200.", "HSE06 single point with a search for lower states in our DFT code (270 atoms): 598 s on 32 vCPUs (AMD EPYC).", "HSE06 relaxation of a reaction's end in our DFT code, 2 runs (270 atoms): 17 to 18 s each on one H200.", "HSE06 elastic band in our DFT code (270 atoms): 114 s on one H200.", "HSE06 single point with a search for lower states in our DFT code, 3 runs (270 atoms): 35 to 44 s each on one H200.", "HISS single point with a search for lower states in our DFT code, 3 runs (270 atoms): 53 to 70 s each on one H200.", "HISS single point with a search for lower states in our DFT code (270 atoms): 909 s on 32 vCPUs (Intel Xeon).", "r²SCAN displacements of hydrogen in our DFT code, 3 runs (270 atoms): 186 to 341 s each on 16 vCPUs (AMD EPYC, Intel Xeon)."]}